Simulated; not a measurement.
{"material": "amorphous Si₈₁La₁₀B₉ oxynitride with 77% N", "nominal_atomic_percent": {"B": 3.79, "La": 4.21, "N": 44.59, "O": 13.32, "Si": 34.1}, "how_its_cells_were_made": "The learned potential PET-MAD-S 1.6 cooled 6 melts of about 101 atoms (starting temperature 4000 to 4300 K) at 110 to 120 K/ps, with its pressure corrected to DFT's, to 45% of their starting temperature, and then to 300 K in a few ps. VASP, in r²SCAN+rVV10 without spin, then relaxed each glass's atoms and volume at 0 K. Springs kept the hot anions from pairing. So fast a quench leaves more disorder than a real glass has, and the composition may really crystallise or unmix.", "cell": "Number 5 of 6. One cell's values scatter about the glass's.", "atoms_in_the_cell": {"B": 4, "La": 4, "N": 46, "O": 13, "Si": 35}, "structure": {"method": "A learned potential's quench, last relaxed in r²SCAN+rVV10 by our DFT code.", "cubic_cell_side_angstrom": 10.795, "positions_angstrom": {"B": [[2.38, 1.57, 5.47], [5.12, 8.21, 8.0], [7.85, 1.27, 0.76], [4.2, 3.87, 2.43]], "La": [[4.71, 0.79, 0.78], [1.99, 9.3, 7.12], [8.93, 2.79, 6.76], [1.41, 2.46, 1.79]], "N": [[4.88, 3.32, 7.49], [0.5, 5.29, 9.01], [7.35, 0.37, 10.46], [4.69, 4.11, 3.82], [0.51, 7.04, 6.68], [7.98, 6.97, 10.07], [5.01, 6.91, 4.16], [3.69, 10.12, 2.46], [8.77, 8.86, 7.04], [6.22, 8.7, 8.92], [4.63, 5.53, 6.44], [6.78, 10.78, 7.17], [7.23, 2.29, 8.66], [2.2, 5.93, 4.63], [0.26, 0.41, 0.75], [2.81, 7.45, 2.36], [10.57, 6.93, 3.62], [6.74, 4.51, 5.37], [8.33, 2.62, 3.66], [5.01, 1.01, 9.2], [3.86, 4.83, 1.33], [6.73, 5.19, 8.28], [3.76, 5.14, 9.24], [8.88, 4.33, 9.57], [1.23, 0.02, 8.82], [8.2, 0.15, 4.91], [5.14, 6.69, 10.58], [5.81, 3.58, 10.37], [3.37, 8.66, 4.92], [7.89, 0.4, 1.95], [2.21, 4.5, 7.07], [2.47, 2.88, 4.79], [3.94, 2.46, 2.37], [10.55, 7.87, 9.16], [3.75, 7.96, 8.34], [5.8, 8.17, 6.71], [10.72, 9.36, 5.22], [8.14, 2.65, 0.75], [0.19, 4.7, 5.69], [5.86, 1.87, 4.65], [3.37, 0.79, 4.79], [9.95, 0.7, 6.91], [2.28, 6.78, 10.63], [5.57, 9.9, 4.64], [10.77, 2.74, 8.27], [10.45, 6.81, 0.66]], "O": [[9.07, 9.23, 0.25], [6.59, 8.75, 0.85], [1.05, 9.39, 2.7], [1.71, 1.15, 6.57], [9.53, 9.3, 2.69], [10.28, 0.89, 3.18], [6.89, 4.22, 2.62], [2.57, 1.31, 0.1], [9.03, 6.23, 7.6], [0.31, 3.44, 0.19], [2.29, 9.48, 0.28], [9.52, 4.72, 2.24], [1.28, 5.25, 1.99]], "Si": [[0.52, 6.3, 5.05], [7.56, 3.33, 10.02], [8.63, 0.95, 3.46], [3.68, 6.84, 9.58], [0.52, 1.19, 7.81], [3.76, 4.63, 7.64], [2.62, 6.06, 1.37], [10.6, 10.46, 2.09], [9.89, 7.62, 7.56], [4.12, 2.33, 4.14], [9.45, 10.19, 6.0], [2.56, 9.08, 1.85], [5.44, 2.61, 8.89], [3.27, 7.15, 4.0], [8.14, 5.71, 8.86], [1.95, 4.35, 5.4], [6.64, 0.64, 8.82], [0.76, 5.3, 7.34], [10.56, 3.81, 9.54], [0.7, 6.64, 10.03], [7.71, 9.91, 0.78], [6.52, 0.35, 5.38], [4.81, 4.94, 10.62], [6.44, 7.72, 10.33], [8.34, 3.59, 2.22], [3.92, 10.16, 4.11], [9.41, 7.78, 10.49], [10.6, 8.64, 3.75], [1.53, 0.09, 10.47], [5.13, 8.32, 5.18], [6.68, 3.33, 4.08], [6.02, 4.6, 6.96], [5.22, 5.37, 4.86], [7.09, 9.08, 7.44], [10.58, 5.94, 2.11]]}}, "density": {"method": "The volume that VASP's r²SCAN+rVV10 gave after the learned potential's quench.", "known_error": "It was 4% from the measured density (root mean square) in 45 oxide glasses and dense films.", "g_per_cm3": 3.21}, "thermal_conductivity": {"method": "Calculated by the harmonic theory of Allen and Feldman, in r²SCAN+rVV10 without spin, by our plane-wave PAW DFT code. That relaxed the cell's atoms again at its volume, to 0.003 eV/Å, and found its force constants by perturbation theory, at 500 eV and Γ. They were interpolated to 4×4×4 wavevectors, with the long-ranged forces of the Born charges. A mode's diffusivity sums its couplings to the others by the heat flux, and we gave that sum's delta function a Gaussian's standard deviation of 1.8 meV, which is four spacings of the lower half of the modes. The modes have Bose–Einstein statistics, and the structure is frozen at every temperature. Anharmonicity, the long free paths of sound waves, any electrons' heat and a film's interfaces are left out.", "known_error": "It usually reads low, and it failed its check on films. For about 55 bulk oxide glasses at room temperature, it gave a median 0.8 of the measured value, and 0.65 to 1.1 for eight in ten. About a quarter of those were measured as diffusivities, which we multiplied by our own heat capacities. For 19 oxide and nitride films the median was 0.8 too, but that range was 0.5 to 1.6, and it predicted the changes between one laboratory's films no better than assuming none. In–Zn and In–Ga–Zn oxides read 0.45 to 0.75, and no oxide of Hf or Zr could be checked. Other temperatures are nearly unchecked, and the cold values can be much lower still, as Si₃N₄'s was at 100 K.", "at_300_k_w_per_m_k": 1.0, "along_x_y_and_z_at_300_k_w_per_m_k": [0.924, 1.02, 1.05], "by_temperature_w_per_m_k": {"100 K": 0.376, "150 K": 0.597, "200 K": 0.769, "250 K": 0.9, "300 K": 1.0, "400 K": 1.13, "500 K": 1.22, "600 K": 1.27}}, "dielectric_response": {"method": "Perturbation theory in r²SCAN+rVV10 by our DFT code, on a shifted 2×2×2 mesh, with the ions' part from the harmonic modes at Γ. One soft mode can dominate that part in a cell.", "known_error": "These weren't themselves checked against measurements. In 356 oxide cells both constants were a median 2% above those of a method in VASP, whose static constant erred by about 25% against measured oxides. That one was 1.6 to 1.8 times too high for five of nine films with much La or Zr, and only 0.4 to 0.6 of the four highest measured constants, those of Nb₂O₅, SrTa₂O₆, LaLuO₃ and a bismuth borate.", "electronic_dielectric_constant": 3.72, "static_dielectric_constant": 9.16, "mean_born_charges_e": {"B": 1.92, "La": 3.96, "N": -2.36, "O": -2.03, "Si": 3.18}}, "run_times": ["r²SCAN+rVV10 relaxation, perturbation theory with a field and Allen–Feldman sums in our DFT code (102 atoms): 349 s on 16 vCPUs (AMD EPYC)."]}